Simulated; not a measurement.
{"formula": "NiCr2V3(PO4)6", "space_group": "P1", "property": "Bader charges", "method": {"name": "r²SCAN+U (U = 2.4 eV on Ni, 1 eV on Cr and 1 eV on V), with Bader's analysis of the density", "program": "our DFT code", "known_error": "In our tests on over 100 crystals, our DFT code's and VASP's mean charges of an element differed by 0.01 e in the median, and by about 0.3 e at most, in perchlorates, where our DFT code's match a calculation with all the electrons."}, "notes": ["Sites are numbered by element in the order of the structure's list, and are given only where an element's atoms differ by 0.05 e or more.", "A Bader charge is not an oxidation state: in a salt it's usually smaller, and in an alloy it also counts how the atoms share the space.", "Our own script averages the atoms' charges, and gives any maximum of the density on a bond between two like atoms of a non-metal or metalloid to those atoms.", "The remaining notes are on the crystal's structure and ground state.", "In our tests on oxides, the gap in r²SCAN with a U missed measured ones by 0.5 eV on average, and was about as often too wide as too narrow.", "r²SCAN+U can choose the wrong magnetic order, or give one to a crystal that really has none.", "With a U, an order of the d orbitals can distort a crystal far more than it really does."], "caution": "The crystal's structure or ground state is in some doubt; see the notes after the results.", "structure": {"cell": {"a": 8.264, "b": 8.266, "c": 8.273, "alpha": 62.32, "beta": 62.14, "gamma": 62.16}, "sites": [["Ni", "1a", 0, 0, 0], ["Cr", "1a", 0.1427, 0.1428, 0.1423], ["Cr", "1a", 0.6409, 0.6389, 0.6417], ["V", "1a", 0.2819, 0.2854, 0.2822], ["V", "1a", 0.4968, 0.4951, 0.4983], ["V", "1a", 0.7828, 0.7819, 0.7875], ["P", "1a", 0.0957, 0.6899, 0.3907], ["P", "1a", 0.1887, 0.5972, 0.8915], ["P", "1a", 0.391, 0.0951, 0.6904], ["P", "1a", 0.598, 0.8913, 0.1914], ["P", "1a", 0.6887, 0.3885, 0.096], ["P", "1a", 0.893, 0.189, 0.5987], ["O", "1a", 0.0336, 0.6378, 0.8169], ["O", "1a", 0.0468, 0.2056, 0.3908], ["O", "1a", 0.089, 0.8921, 0.2443], ["O", "1a", 0.1406, 0.5363, 0.3129], ["O", "1a", 0.1624, 0.7491, 0.9578], ["O", "1a", 0.2031, 0.3906, 0.0432], ["O", "1a", 0.2441, 0.088, 0.8934], ["O", "1a", 0.2542, 0.6345, 0.4734], ["O", "1a", 0.3185, 0.138, 0.5356], ["O", "1a", 0.3917, 0.045, 0.2036], ["O", "1a", 0.3967, 0.5709, 0.7332], ["O", "1a", 0.4736, 0.2537, 0.6371], ["O", "1a", 0.5344, 0.3133, 0.1383], ["O", "1a", 0.5481, 0.891, 0.7043], ["O", "1a", 0.5708, 0.7325, 0.398], ["O", "1a", 0.633, 0.4717, 0.2544], ["O", "1a", 0.6417, 0.8145, 0.0364], ["O", "1a", 0.7001, 0.5438, 0.893], ["O", "1a", 0.734, 0.3971, 0.5708], ["O", "1a", 0.75, 0.9565, 0.1666], ["O", "1a", 0.8198, 0.0342, 0.6393], ["O", "1a", 0.8918, 0.2421, 0.0898], ["O", "1a", 0.8927, 0.6994, 0.5476], ["O", "1a", 0.9588, 0.1659, 0.7494]], "relaxed_in": "r²SCAN+U (U = 2.4 eV on Ni, 1 eV on Cr and 1 eV on V)", "starting_structure": "a calculated one from the Materials Project"}, "values": {"mean_charges_e": {"Ni": 1.46, "Cr": 1.99, "V": 2.14, "P": 3.9, "O": -1.47}, "charges_of_unlike_sites_e": {"V1": 2.07, "V2": 2.29, "V3": 2.07, "O1": -1.49, "O2": -1.46, "O3": -1.48, "O4": -1.49, "O5": -1.52, "O6": -1.47, "O7": -1.47, "O8": -1.41, "O9": -1.51, "O10": -1.47, "O11": -1.43, "O12": -1.39, "O13": -1.49, "O14": -1.47, "O15": -1.43, "O16": -1.41, "O17": -1.49, "O18": -1.47, "O19": -1.42, "O20": -1.52, "O21": -1.51, "O22": -1.47, "O23": -1.47, "O24": -1.52}, "mean_basin_volumes_Å3": {"Ni": 8.7, "Cr": 8.8, "V": 7.5, "P": 2.8, "O": 14.6}}, "ground_state": {"method": "r²SCAN+U", "program": "our DFT code", "energy_above_hull_meV_per_atom": 69, "magnetic_order": "ferrimagnetic", "kind_of_order_is_decided_in_this_method": false}, "notes_on_the_results": {"notes": ["The remaining notes are on the crystal's structure and ground state.", "The crystal's structure is within 0.1 Å of space group R3.", "The crystal's relaxation began in space group R3 with 36 atoms in the primitive cell, and didn't keep that symmetry.", "The magnetic order is undecided, since the lowest states are too close to rank with confidence."]}, "run_times": {"this_property": ["Our DFT code, r²SCAN+U single point with Bader charges (36 atoms, 192 k-points, spin-polarised): 8.2 min on 16 vCPUs (AMD EPYC)."]}}